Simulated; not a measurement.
{"material": "amorphous Ta₂O₅", "defect": "interstitial Al", "method": "These results are calculated by density functional theory, in the hybrid HSE06 unless a key names another functional. The film is modelled by 6 periodic cells, with no surface, which were chosen from 8 for a low energy and a wide gap. First the learned potential PET-MAD-S 1.6 quenched them from the melt at about 70 K/ps, with springs to keep hot anions from pairing. r²SCAN then aged each by keeping whichever of over 100 local disturbances lowered it, and r²SCAN+rVV10 relaxed it to zero stress. Plain r²SCAN then relaxed its atoms once more. Each site is a random hollow of a cell. The film only relaxes about the defect, and isn't melted or annealed with it, so an impurity that was there during growth may be bonded otherwise. The search can move the defect by a bond or more, and to another place at each charge. Our plane-wave PAW DFT code relaxed each charge at fixed volume and spin, first in r²SCAN (500 eV) from distorted starts and from the neighbouring charges' structures, and then in HSE06 (450 eV) from the best of those, at Γ. Spin–orbit coupling and zero-point motion are left out. Charged cells have Kumagai and Oba's correction, and vertical levels that of Gake et al., both in our own code, with the film's dielectric constants from perturbation theory in r²SCAN, at Γ in one to three of its cells. A carrier that is trapped away from the defect gets a point charge of its own, even in a neutral cell. With a distant carrier the correction is rough, and can be off by more than the error stated below.", "known_error": "In our tests, mostly on vacancies, H and main-group guests in oxides and nitrides, a site's thermodynamic level in HSE06 moved by 0.05 eV in VASP at the same structures (root mean square), by 0.2 in a cell four times as large, and by 0.2 with 60% more starts, which moved a mean of six sites by 0.1. Most hardly moved, and a few by 1 eV or more. Those starts moved HSE06's vertical levels by 0.4 eV, and formation energies in both HSE06 and r²SCAN by 0.2, apart from two sites in Si₃N₄. Where we compared them, HSE06's gaps of such cells lay from about 1.5 eV under measured ones (SiO₂ and AlN) to about 1 over (Nb₂O₅), so whether a level near an edge is in a real film's gap isn't settled.", "check_against_measurements": "In HSE06, eleven vertical levels in amorphous oxides were 0.9 eV from measured absorption, photoemission and detrapping energies (root mean square), which misses our bar of 0.6, though an absorption also has the attraction that these leave out. The error in a change was 1.2 eV, against 2.1 for predicting none. HSE06's thermodynamic levels in two silicate glasses failed against redox potentials in melts: under 80% of pairs were in order, and changes were worse than predicting none. A melt compensates each charge and these cells don't, and the errors follow the defect's charge, by about 1 eV for each unit.", "definitions": "A level is the Fermi level at which two relaxed charges are equal in energy, whatever barrier lies between them. A vertical level keeps the atoms of its first charge, and has no attraction between electron and hole. Each method's edges are its own highest filled and lowest empty levels of the same cell with nothing added. They can be tail states, and they and the film's own traps can lie on the miscoordinated atoms that a fast quench leaves. U is the level at which a charge gains an electron less that at which it loses one. It is given only at sites where every carrier is on or beside the defect, and the spin on the Al changes in both steps with no bond between anions made or broken, so its mean needn't be the difference of the mean levels. A carrier counts as spread if under about half of it lies in a sphere of 15 atoms' volume. So small a cell can't hold a shallow, hydrogen-like state. A state with no unpaired electron is spin-restricted. Each method has its own state of each charge, which is the lowest that it found, except that one with a spread carrier has to be 0.7 eV lower to count, and one with a carrier trapped elsewhere 0.5 eV. Charges that weren't tried can be lower, as the film itself can trap further carriers. A bond is any contact within 0.45 Å of the covalent radii's sum that no third atom bridges at over 80°. But two cations, or two anions, that have two N or O neighbours in common count as bonded only if they share a filled orbital near the gap. Formation energies have the Fermi level at the method's own valence edge, and exchange atoms with fcc Al. They leave out what the glass itself gained, where undoing the defect shows a gain. If the Al held all the change, its formal valence would be the charge. An atom's spin or share is that in its Voronoi cell. Where a state lists contacts between the film's cations, two that have an N or O neighbour in common appear only if they share a filled orbital near the gap. A real bond can be missing from that list.", "charges_tried": ["+3", "+2", "+1"], "site": "1 of 6", "place_angstrom": [1.89, 1.49, 4.15], "the_host_cells_atoms_by_number_of_bonds_in_r2scan": {"O": {"2": 53, "3": 22}, "Ta": {"5": 9, "6": 20, "7": 1}}, "structure_before_relaxing_made_from_the_r2scan_host": {"lattice_angstrom": [[11.413, -0.349, -0.217], [-0.349, 11.32, 0.13], [-0.217, 0.13, 11.125]], "positions_angstrom": {"O1": [8.39, 8.03, 9.64], "O2": [5.21, 3.06, 1.51], "O3": [7.69, 10.3, 8.72], "O4": [4.25, 1.83, 8.13], "O5": [6.27, 1.08, 4.28], "O6": [5.85, 6.81, 9.1], "O7": [4.13, 5.44, 6.31], "O8": [10.69, 1.02, 4.06], "O9": [8.63, 0.53, 6.04], "O10": [5.92, 9.08, 10.5], "O11": [3.2, 9.25, 10.87], "O12": [-0.06, 3.34, 7.17], "O13": [9.57, 10.36, 0.02], "O14": [6.86, 10.73, 1.04], "O15": [0.57, 10.47, 2.25], "O16": [1.5, 1.7, 1.94], "O17": [8.65, 8.27, 1.44], "O18": [6.28, 3.87, 9.94], "O19": [6.14, 5.51, 0.68], "O20": [3.11, 7.39, 8.04], "O21": [9.28, 5.94, 2.8], "O22": [1.87, -0.03, 10.65], "O23": [9.98, 3.54, 9.46], "O24": [7.25, 4.32, 3.04], "O25": [9.88, 3.52, 2.8], "O26": [8.43, 2.85, 4.96], "O27": [3.79, 1.83, 3.54], "O28": [4.26, 0.06, 5.82], "O29": [0.79, 9.4, 8.11], "O30": [2.76, 4.32, 2.14], "O31": [4.85, 0.27, 10.2], "O32": [7.99, 2.65, 7.74], "O33": [5.07, 8.6, 1.82], "O34": [8.62, 4.3, 0.26], "O35": [10.56, 4.83, 5.13], "O36": [10.38, 7.06, 7.51], "O37": [-0.1, 9.56, 10.89], "O38": [4.64, -0.11, 1.82], "O39": [7.36, 7.9, 7.12], "O40": [9.51, 7.58, 5.26], "O41": [2.03, 5.76, 4.74], "O42": [10.84, 8.05, 3.03], "O43": [1.51, 5.67, 7.2], "O44": [3.31, 2.27, -0.01], "O45": [3.38, 6.04, 10.67], "O46": [-0.06, 10.22, 5.11], "O47": [5.37, 9.81, 4.08], "O48": [7.79, 2.05, 1.37], "O49": [1.08, 4.5, 9.56], "O50": [0.58, 5.94, 2.25], "O51": [5.66, 3.14, 6.14], "O52": [4.26, 6.37, 3.05], "O53": [8.23, 5.36, 8.29], "O54": [10.3, 0.76, 1.53], "O55": [6.51, 0.71, 7.27], "O56": [1.75, 1.97, 8.68], "O57": [1.31, 8.18, 5.63], "O58": [0.87, 3.44, 4.14], "O59": [4.16, 7.89, 5.22], "O60": [0.0, 1.75, 10.65], "O61": [-0.08, 3.71, 1.16], "O62": [7.08, 7.5, 3.71], "O63": [2.76, 10.75, 8.67], "O64": [1.24, 7.51, 9.92], "O65": [10.34, 6.47, 0.13], "O66": [8.16, 1.45, 9.95], "O67": [2.15, 7.98, 2.87], "O68": [8.76, 9.84, 3.85], "O69": [7.89, 5.47, 5.55], "O70": [9.85, 9.88, 6.76], "O71": [5.2, 9.53, 7.87], "O72": [10.32, 0.97, 8.2], "O73": [2.59, 10.44, 4.03], "O74": [3.85, 4.58, 8.75], "O75": [2.52, 3.27, 6.22], "Ta76": [1.1, 9.34, 3.69], "Ta77": [3.37, 2.61, 1.91], "Ta78": [4.61, 0.02, 3.74], "Ta79": [1.64, 9.44, 9.86], "Ta80": [-0.04, 2.52, 2.77], "Ta81": [3.16, 1.22, 9.7], "Ta82": [8.88, 4.51, 4.22], "Ta83": [5.29, 7.96, 3.55], "Ta84": [5.01, 10.03, 0.52], "Ta85": [5.13, 5.49, 10.12], "Ta86": [-0.27, 8.85, 6.7], "Ta87": [9.63, 10.88, 5.09], "Ta88": [9.72, 8.22, -0.1], "Ta89": [4.08, 3.7, 7.03], "Ta90": [6.92, 3.82, 1.33], "Ta91": [2.92, 6.97, 6.23], "Ta92": [0.11, 2.85, 9.08], "Ta93": [0.8, 4.33, 5.88], "Ta94": [10.36, 4.92, 1.32], "Ta95": [4.39, 11.24, 7.65], "Ta96": [8.16, 3.8, 9.28], "Ta97": [2.38, 6.06, 2.94], "Ta98": [8.63, 6.63, 6.84], "Ta99": [8.56, 0.57, 0.56], "Ta100": [8.53, 0.69, 8.09], "Ta101": [6.61, 8.67, 8.83], "Ta102": [0.32, 0.05, 0.55], "Ta103": [9.0, 7.9, 3.32], "Ta104": [2.12, 6.02, 9.21], "Ta105": [7.01, 1.89, 5.72], "Al106": [1.89, 1.49, 4.15]}}, "gap_in_hse06_ev": 4.85, "gap_in_r2scan_ev": 3.75, "levels": [{"charges": "+3/+2", "above_valence_edge_in_hse06_ev": 4.28, "below_conduction_edge_in_hse06_ev": 0.57, "above_valence_edge_in_r2scan_ev": 3.47, "notes_on_hse06": ["Here a carrier lies mainly on the film's atoms beyond the defect's first neighbours at charge +2, in a trap that the film has anyway or that the defect made."]}, {"charges": "+2/+1", "above_valence_edge_in_hse06_ev": 4.06, "below_conduction_edge_in_hse06_ev": 0.79, "above_valence_edge_in_r2scan_ev": 3.27, "notes_on_hse06": ["Here a carrier lies mainly on the film's atoms beyond the defect's first neighbours at charge +2 and +1, in a trap that the film has anyway or that the defect made."]}, {"charges": "+3/+1", "above_valence_edge_in_hse06_ev": 4.17, "below_conduction_edge_in_hse06_ev": 0.68, "above_valence_edge_in_r2scan_ev": 3.37, "notes_on_hse06": ["Here a carrier lies mainly on the film's atoms beyond the defect's first neighbours at charge +1, in a trap that the film has anyway or that the defect made."]}], "states_in_hse06": [{"charge": "+3", "unpaired_electrons": 0, "lowest_of_the_charges_tried_at_fermi_levels": "below 4.17 eV", "formation_energy_in_r2scan_ev": -9.99, "correction_included_in_hse06_ev": 0.86, "bonds_of_the_added_Al": "O at 1.75, O at 1.78, O at 1.83, O at 1.85, O at 2.00 Å", "unpaired_electrons_tried_in_either_method": [0], "starts": {"HSE06": 1, "r²SCAN": 7}, "largest_force_ev_per_angstrom": 0.039, "relaxed_positions_of_atoms_that_moved_over_0.15_angstrom": {"O1": [8.34, 7.88, 9.64], "O15": [0.72, 10.61, 2.16], "O16": [1.62, 1.99, 2.61], "O17": [8.5, 8.16, 1.38], "O25": [9.98, 3.64, 2.94], "O27": [3.78, 1.9, 3.94], "O30": [3.02, 4.04, 2.88], "O31": [4.78, 0.29, 10.34], "O33": [4.83, 8.91, 1.93], "O34": [8.73, 4.44, 0.35], "O35": [10.33, 4.97, 5.4], "O38": [4.47, 0.49, 2.03], "O42": [10.75, 8.28, 2.79], "O44": [3.12, 2.14, 0.15], "O50": [0.84, 5.74, 2.03], "O51": [5.68, 3.16, 6.3], "O52": [4.26, 6.5, 2.86], "O53": [8.36, 5.31, 8.12], "O58": [0.69, 3.46, 4.38], "O60": [0.13, 1.71, 10.79], "O61": [-0.21, 3.61, 1.18], "O62": [7.02, 7.58, 3.6], "O66": [8.12, 1.27, 9.92], "O67": [2.01, 7.88, 3.0], "O69": [7.76, 5.6, 5.41], "O75": [2.52, 3.26, 6.0], "Ta77": [3.75, 2.29, 1.93], "Ta78": [4.59, 0.01, 3.94], "Ta80": [-0.19, 2.48, 2.74], "Ta82": [8.73, 4.57, 4.18], "Ta84": [5.09, 9.9, 0.36], "Ta90": [7.05, 3.93, 1.18], "Ta93": [0.53, 4.49, 6.03], "Ta98": [8.72, 6.62, 6.69], "Ta101": [6.66, 8.58, 8.71], "Ta102": [0.26, -0.12, 0.46], "Al106": [2.38, 2.92, 4.21]}}, {"charge": "+2", "unpaired_electrons": 1, "carriers": "some trapped elsewhere in the film", "formation_energy_in_r2scan_ev": -6.53, "correction_included_in_hse06_ev": 0.55, "bonds_of_the_added_Al": "O at 1.74, O at 1.77, O at 1.83, O at 1.84, O at 2.04 Å", "atoms_with_most_spin": [{"atom": "Ta81", "spin": 0.33, "from_the_added_atom_angstrom": 5.8, "bonds": "O at 1.87, O at 1.95, O at 2.05, O at 2.06, O at 2.06, O at 2.08 Å"}, {"atom": "Ta95", "spin": 0.27, "from_the_added_atom_angstrom": 5.2, "bonds": "O at 1.82, O at 1.95, O at 1.98, O at 1.99, O at 2.10, O at 2.46 Å"}], "unpaired_electrons_tried_in_either_method": [1], "starts": {"HSE06": 3, "r²SCAN": 18}, "largest_force_ev_per_angstrom": 0.021, "relaxed_positions_of_atoms_that_moved_over_0.15_angstrom": {"O5": [6.27, 1.11, 4.43], "O10": [5.98, 8.92, 10.5], "O15": [0.7, 10.6, 2.19], "O16": [1.66, 1.98, 2.55], "O17": [8.51, 8.16, 1.39], "O22": [1.8, -0.19, 10.61], "O25": [9.98, 3.61, 2.91], "O27": [3.8, 1.93, 3.92], "O28": [4.19, 0.14, 5.97], "O30": [3.02, 4.07, 2.82], "O33": [4.87, 8.91, 1.92], "O35": [10.38, 4.94, 5.35], "O38": [4.46, 0.46, 2.04], "O42": [10.77, 8.25, 2.86], "O44": [3.22, 2.06, 0.07], "O50": [0.81, 5.77, 2.04], "O51": [5.73, 3.24, 6.24], "O52": [4.27, 6.52, 2.89], "O53": [8.33, 5.32, 8.18], "O56": [1.7, 1.85, 8.59], "O58": [0.73, 3.45, 4.35], "O60": [0.17, 1.69, 10.8], "O67": [2.04, 7.9, 2.97], "O69": [7.78, 5.55, 5.44], "O75": [2.57, 3.31, 5.96], "Ta77": [3.73, 2.22, 1.85], "Ta78": [4.56, 0.05, 4.02], "Ta81": [3.07, 1.07, 9.61], "Ta84": [5.1, 9.88, 0.32], "Ta90": [7.03, 3.9, 1.2], "Ta92": [0.16, 2.78, 9.22], "Ta93": [0.58, 4.47, 6.02], "Ta95": [4.4, 11.32, 7.83], "Ta101": [6.65, 8.61, 8.7], "Ta102": [0.27, -0.15, 0.48], "Al106": [2.43, 2.97, 4.17]}}, {"charge": "+1", "unpaired_electrons": 0, "carriers": "some trapped elsewhere in the film", "lowest_of_the_charges_tried_at_fermi_levels": "above 4.17 eV", "formation_energy_in_r2scan_ev": -3.25, "correction_included_in_hse06_ev": 0.34, "bonds_of_the_added_Al": "O at 1.71, O at 1.76, O at 1.79, O at 1.80 Å", "shortest_new_or_shortened_unbridged_contacts_between_the_films_cations": ["Ta81–Ta95 at 2.61 Å"], "trapped_pairs": [{"what": "a pair of electrons", "mainly_on": [{"atom": "Ta81", "share": 0.29, "from_the_added_atom_angstrom": 5.7, "bonds": "O at 1.87, O at 1.99, O at 2.06, O at 2.09, O at 2.10, O at 2.13, Ta at 2.61 Å"}, {"atom": "Ta95", "share": 0.26, "from_the_added_atom_angstrom": 5.1, "bonds": "O at 1.85, O at 1.98, O at 2.01, O at 2.02, O at 2.13, O at 2.35, Ta at 2.61 Å"}]}], "other_minima": [{"uncorrected_energy_over_this_in_hse06_ev": 0.3, "unpaired_electrons": 2}, {"uncorrected_energy_over_this_in_hse06_ev": 0.63, "unpaired_electrons": 0, "carriers": "on or beside the defect"}], "unpaired_electrons_tried_in_either_method": [0, 2], "starts": {"HSE06": 3, "r²SCAN": 29}, "largest_force_ev_per_angstrom": 0.015, "relaxed_positions_of_atoms_that_moved_over_0.15_angstrom": {"O4": [4.28, 2.08, 8.17], "O5": [6.23, 1.16, 4.43], "O10": [5.98, 8.94, 10.54], "O16": [1.65, 1.93, 2.29], "O17": [8.53, 8.18, 1.42], "O22": [1.81, -0.22, 10.65], "O25": [10.03, 3.61, 2.91], "O27": [3.75, 1.92, 3.88], "O28": [4.13, 0.21, 5.99], "O29": [0.65, 9.35, 8.17], "O30": [3.01, 4.08, 2.77], "O31": [4.86, 0.15, 10.09], "O33": [4.9, 8.93, 1.95], "O35": [10.46, 4.92, 5.27], "O37": [-0.2, 9.44, 10.89], "O38": [4.42, 0.42, 2.03], "O42": [10.77, 8.21, 2.93], "O44": [3.33, 2.05, -0.03], "O47": [5.35, 9.93, 4.22], "O49": [1.22, 4.37, 9.57], "O50": [0.8, 5.78, 2.03], "O51": [5.77, 3.31, 6.23], "O52": [4.27, 6.54, 2.91], "O56": [1.66, 1.75, 8.47], "O58": [0.84, 3.38, 4.32], "O60": [0.18, 1.66, 10.75], "O63": [2.75, 10.46, 8.66], "O67": [2.04, 7.91, 2.96], "O75": [2.64, 3.37, 6.0], "Ta77": [3.67, 2.15, 1.76], "Ta78": [4.53, 0.07, 4.07], "Ta81": [3.02, 0.98, 9.5], "Ta83": [5.23, 8.1, 3.59], "Ta84": [5.09, 9.9, 0.34], "Ta92": [0.18, 2.74, 9.19], "Ta93": [0.63, 4.45, 6.0], "Ta95": [4.36, 11.36, 7.87], "Ta102": [0.28, -0.16, 0.51], "Al106": [2.58, 3.12, 4.22]}}]}